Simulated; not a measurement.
{"material": "amorphous Zr₀.₈La₀.₂O₁.₆₃N₀.₁₈ on GaN", "family": "amorphous insulators on GaN and silicon carbide", "design": {"channel": "GaN", "host": "Zr", "guest": "La", "share": 0.2, "nitrogen": 0.1}, "what": "one periodic stack of amorphous Zr₀.₈La₀.₂O₁.₆₃N₀.₁₈ and GaN(0001), with two interfaces", "formula": "Ga120La7Zr28H18N127O65", "method": "Quenched from the melt with the learned potential PET-MAD, and partly relaxed in r²SCAN with the channel's inner planes held. The barriers use this stack's line-up, HSE06 edges for the channel, and dielectric-dependent PBE0 edges for the vibrating glass. The channel is two mirrored halves, whose backs are capped with hydrogen and face each other across a gap.", "check_against_measurements": {"summary": "Barriers for holes were compared with 18 photoemission values from three groups, mostly of simple oxides on GaN. A change of insulator within one group's values was 0.63 eV off, against 1.03 eV for predicting no change, but among the metal oxides alone it was hardly better than predicting no change. Barriers for electrons failed the same check (1.6 eV off, no better than no change), and oxynitrides, the interface's own dipole and the other properties are unchecked.", "properties": {"barrier for holes": {"bar": "missed, with an error in a change of 0.63 eV, where 0.5 was allowed and predicting no change gives 1.03", "least_change_taken_as_resolved": "0.65 eV"}}, "failed": {"barrier for electrons": "an error in a change of 1.63 eV, against a bar of 0.50 and 1.60 for predicting no change"}}, "known_limit": "Against 12 measured cases on GaN and SiC, ten of this method's conduction edges were within about 0.8 eV, as often high as low. MgO's was about 3 eV too low, and that of an oxide of Al and Ti 1.5 eV too high. So a change in the barrier for electrons between insulators was no better than predicting none.", "caveats": ["By our own rule, a cell is partly crystallised if its cations' strongest Bragg peak is over half a perfect crystal's. Glassy ones have 0.15 to 0.4 of it, and some lie between.", "The hybrid's gaps of these glasses can miss those of real films by about 2 eV either way. Silica's is 9.9 eV against a measured 8.9 (Afanas'ev and Stesmans, 2000), and MgO's barriers on GaN are 2.3 eV for holes and 0.1 for electrons, against a measured 1.2 and 2.8 (Supardan and colleagues, 2019)."], "against_photoemission": "This very pair wasn't compared. In the check's ZrO₂ on GaN, the insulator's conduction edge over the channel's valence edge is 0.32 eV below one group's measured value, and the barrier for holes is 0.75 eV above one group's measured value. Nitrogen moves the valence edge, and this design may miss by another amount.", "quench_ps": 13.8, "partly_crystallised": false, "strongest_bragg_peak_of_the_cations": 0.355, "barriers_ev": {"electrons": 0.884, "holes": 0.585}, "r2scan_gap_at_one_k_point_ev": 2.336, "largest_force_left_ev_angstrom": 0.026, "structure_from_learned_potential": {"lattice_angstrom": [[9.567, 5.524, 0.0], [-9.567, 5.524, 0.0], [0.0, 0.0, 44.614]], "sites_fractional": [["Ga", 0.9994, 0.5019, 0.6283], ["Ga", 0.1713, 0.836, 0.6291], ["Ga", 0.0157, 0.0044, 0.629], ["Ga", 0.1661, 0.3346, 0.6272], ["Ga", 0.3348, 0.6659, 0.6287], ["Ga", 0.3394, 0.1742, 0.6281], ["Ga", 0.508, 0.5072, 0.6269], ["Ga", 0.6716, 0.8354, 0.6281], ["Ga", 0.502, 0.9986, 0.6278], ["Ga", 0.6661, 0.3339, 0.6296], ["Ga", 0.8377, 0.6739, 0.6311], ["Ga", 0.8315, 0.1651, 0.6282], ["N", 0.1684, 0.6677, 0.6151], ["N", 0.3366, 0.0031, 0.6149], ["N", 0.1721, 0.1713, 0.6131], ["N", 0.336, 0.5025, 0.6139], ["N", 0.5022, 0.832, 0.6142], ["N", 0.5054, 0.3382, 0.6136], ["N", 0.6738, 0.6723, 0.6139], ["N", 0.8423, 0.0025, 0.6158], ["N", 0.6669, 0.1675, 0.6143], ["N", 0.8331, 0.5031, 0.6159], ["N", 0.0052, 0.8335, 0.6145], ["N", 0.9973, 0.3344, 0.6142], ["Ga", 0.167, 0.6669, 0.5708], ["Ga", 0.3335, 0.0003, 0.5708], ["Ga", 0.1672, 0.1669, 0.5701], ["Ga", 0.3338, 0.5005, 0.5704], ["Ga", 0.5002, 0.8328, 0.5705], ["Ga", 0.5008, 0.3337, 0.5703], ["Ga", 0.6682, 0.6675, 0.5705], ["Ga", 0.835, 0.0004, 0.5711], ["Ga", 0.6667, 0.1672, 0.5706], ["Ga", 0.8328, 0.5007, 0.5714], ["Ga", 0.0002, 0.8328, 0.5709], ["Ga", 0.9995, 0.3335, 0.5704], ["N", 0.0, 0.5, 0.5563], ["N", 0.1667, 0.8333, 0.5563], ["N", 0.0, 0.0, 0.5563], ["N", 0.1667, 0.3333, 0.5563], ["N", 0.3333, 0.6667, 0.5563], ["N", 0.3333, 0.1667, 0.5563], ["N", 0.5, 0.5, 0.5563], ["N", 0.6667, 0.8333, 0.5563], ["N", 0.5, 0.0, 0.5563], ["N", 0.6667, 0.3333, 0.5563], ["N", 0.8333, 0.6667, 0.5563], ["N", 0.8333, 0.1667, 0.5563], ["Ga", 0.0, 0.5, 0.5125], ["Ga", 0.1667, 0.8333, 0.5125], ["Ga", 0.0, 0.0, 0.5125], ["Ga", 0.1667, 0.3333, 0.5125], ["Ga", 0.3333, 0.6667, 0.5125], ["Ga", 0.3333, 0.1667, 0.5125], ["Ga", 0.5, 0.5, 0.5125], ["Ga", 0.6667, 0.8333, 0.5125], ["Ga", 0.5, 0.0, 0.5125], ["Ga", 0.6667, 0.3333, 0.5125], ["Ga", 0.8333, 0.6667, 0.5125], ["Ga", 0.8333, 0.1667, 0.5125], ["N", 0.1667, 0.6667, 0.4981], ["N", 0.3333, 1.0, 0.4981], ["N", 0.1667, 0.1667, 0.4981], ["N", 0.3333, 0.5, 0.4981], ["N", 0.5, 0.8333, 0.4981], ["N", 0.5, 0.3333, 0.4981], ["N", 0.6667, 0.6667, 0.4981], ["N", 0.8333, 1.0, 0.4981], ["N", 0.6667, 0.1667, 0.4981], ["N", 0.8333, 0.5, 0.4981], ["N", 0.0, 0.8333, 0.4981], ["N", 1.0, 0.3333, 0.4981], ["Ga", 0.1667, 0.6667, 0.4542], ["Ga", 0.3333, 1.0, 0.4542], ["Ga", 0.1667, 0.1667, 0.4542], ["Ga", 0.3333, 0.5, 0.4542], ["Ga", 0.5, 0.8333, 0.4542], ["Ga", 0.5, 0.3333, 0.4542], ["Ga", 0.6667, 0.6667, 0.4542], ["Ga", 0.8333, 1.0, 0.4542], ["Ga", 0.6667, 0.1667, 0.4542], ["Ga", 0.8333, 0.5, 0.4542], ["Ga", 0.0, 0.8333, 0.4542], ["Ga", 1.0, 0.3333, 0.4542], ["N", 0.0, 0.5, 0.4399], ["N", 0.1667, 0.8333, 0.4399], ["N", 0.0, 0.0, 0.4399], ["N", 0.1667, 0.3333, 0.4399], ["N", 0.3333, 0.6667, 0.4399], ["N", 0.3333, 0.1667, 0.4399], ["N", 0.5, 0.5, 0.4399], ["N", 0.6667, 0.8333, 0.4399], ["N", 0.5, 0.0, 0.4399], ["N", 0.6667, 0.3333, 0.4399], ["N", 0.8333, 0.6667, 0.4399], ["N", 0.8333, 0.1667, 0.4399], ["Ga", 0.0, 0.5, 0.396], ["Ga", 0.1667, 0.8333, 0.396], ["Ga", 0.0, 0.0, 0.396], ["Ga", 0.1667, 0.3333, 0.396], ["Ga", 0.3333, 0.6667, 0.396], ["Ga", 0.3333, 0.1667, 0.396], ["Ga", 0.5, 0.5, 0.396], ["Ga", 0.6667, 0.8333, 0.396], ["Ga", 0.5, 0.0, 0.396], ["Ga", 0.6667, 0.3333, 0.396], ["Ga", 0.8333, 0.6667, 0.396], ["Ga", 0.8333, 0.1667, 0.396], ["N", 0.1667, 0.6667, 0.3817], ["N", 0.3333, 1.0, 0.3817], ["N", 0.1667, 0.1667, 0.3817], ["N", 0.3333, 0.5, 0.3817], ["N", 0.5, 0.8333, 0.3817], ["N", 0.5, 0.3333, 0.3817], ["N", 0.6667, 0.6667, 0.3817], ["N", 0.8333, 1.0, 0.3817], ["N", 0.6667, 0.1667, 0.3817], ["N", 0.8333, 0.5, 0.3817], ["N", 0.0, 0.8333, 0.3817], ["N", 1.0, 0.3333, 0.3817], ["H", 0.3333, 1.0, 0.3588], ["H", 0.1667, 0.1667, 0.3588], ["H", 0.3333, 0.5, 0.3588], ["H", 0.5, 0.8333, 0.3588], ["H", 0.6667, 0.6667, 0.3588], ["H", 0.6667, 0.1667, 0.3588], ["H", 0.8333, 0.5, 0.3588], ["H", 0.0, 0.8333, 0.3588], ["H", 1.0, 0.3333, 0.3588], ["Ga", 0.0021, 0.4966, 0.9995], ["Ga", 0.1688, 0.8306, 0.0001], ["Ga", 0.994, 0.9917, 0.0006], ["Ga", 0.1676, 0.3313, 0.0013], ["Ga", 0.335, 0.6663, 0.0016], ["Ga", 0.3324, 0.1629, 1.0], ["Ga", 0.5062, 0.4991, 0.9989], ["Ga", 0.6625, 0.8303, 0.0014], ["Ga", 0.5017, 0.9991, 0.001], ["Ga", 0.6675, 0.3278, 0.9988], ["Ga", 0.8372, 0.6665, 0.9982], ["Ga", 0.8326, 0.1612, 0.0021], ["N", 0.1665, 0.6622, 0.0146], ["N", 0.3337, 0.9977, 0.0144], ["N", 0.1641, 0.1612, 0.0137], ["N", 0.3376, 0.4987, 0.0143], ["N", 0.4988, 0.8329, 0.0155], ["N", 0.501, 0.3298, 0.0136], ["N", 0.6705, 0.6659, 0.0141], ["N", 0.8306, 0.9947, 0.0155], ["N", 0.6666, 0.1648, 0.015], ["N", 0.8334, 0.4968, 0.0131], ["N", 0.0016, 0.8299, 0.0145], ["N", 0.0011, 0.3313, 0.0147], ["Ga", 0.1664, 0.666, 0.0583], ["Ga", 0.3332, 0.9995, 0.0582], ["Ga", 0.1663, 0.1656, 0.058], ["Ga", 0.3345, 0.5, 0.0581], ["Ga", 0.5001, 0.8336, 0.0588], ["Ga", 0.5005, 0.3331, 0.0577], ["Ga", 0.6675, 0.6664, 0.0578], ["Ga", 0.8331, 0.9992, 0.0588], ["Ga", 0.6665, 0.1669, 0.0585], ["Ga", 0.8332, 0.4997, 0.0574], ["Ga", 0.9999, 0.8325, 0.058], ["Ga", 0.0004, 0.3338, 0.0584], ["N", 0.0, 0.5, 0.0726], ["N", 0.1667, 0.8333, 0.0726], ["N", 0.0, 0.0, 0.0726], ["N", 0.1667, 0.3333, 0.0726], ["N", 0.3333, 0.6667, 0.0726], ["N", 0.3333, 0.1667, 0.0726], ["N", 0.5, 0.5, 0.0726], ["N", 0.6667, 0.8333, 0.0726], ["N", 0.5, 0.0, 0.0726], ["N", 0.6667, 0.3333, 0.0726], ["N", 0.8333, 0.6667, 0.0726], ["N", 0.8333, 0.1667, 0.0726], ["Ga", 0.0, 0.5, 0.1164], ["Ga", 0.1667, 0.8333, 0.1164], ["Ga", 0.0, 0.0, 0.1164], ["Ga", 0.1667, 0.3333, 0.1164], ["Ga", 0.3333, 0.6667, 0.1164], ["Ga", 0.3333, 0.1667, 0.1164], ["Ga", 0.5, 0.5, 0.1164], ["Ga", 0.6667, 0.8333, 0.1164], ["Ga", 0.5, 0.0, 0.1164], ["Ga", 0.6667, 0.3333, 0.1164], ["Ga", 0.8333, 0.6667, 0.1164], ["Ga", 0.8333, 0.1667, 0.1164], ["N", 0.1667, 0.6667, 0.1308], ["N", 0.3333, 1.0, 0.1308], ["N", 0.1667, 0.1667, 0.1308], ["N", 0.3333, 0.5, 0.1308], ["N", 0.5, 0.8333, 0.1308], ["N", 0.5, 0.3333, 0.1308], ["N", 0.6667, 0.6667, 0.1308], ["N", 0.8333, 1.0, 0.1308], ["N", 0.6667, 0.1667, 0.1308], ["N", 0.8333, 0.5, 0.1308], ["N", 0.0, 0.8333, 0.1308], ["N", 1.0, 0.3333, 0.1308], ["Ga", 0.1667, 0.6667, 0.1746], ["Ga", 0.3333, 1.0, 0.1746], ["Ga", 0.1667, 0.1667, 0.1746], ["Ga", 0.3333, 0.5, 0.1746], ["Ga", 0.5, 0.8333, 0.1746], ["Ga", 0.5, 0.3333, 0.1746], ["Ga", 0.6667, 0.6667, 0.1746], ["Ga", 0.8333, 1.0, 0.1746], ["Ga", 0.6667, 0.1667, 0.1746], ["Ga", 0.8333, 0.5, 0.1746], ["Ga", 0.0, 0.8333, 0.1746], ["Ga", 1.0, 0.3333, 0.1746], ["N", 0.0, 0.5, 0.189], ["N", 0.1667, 0.8333, 0.189], ["N", 0.0, 0.0, 0.189], ["N", 0.1667, 0.3333, 0.189], ["N", 0.3333, 0.6667, 0.189], ["N", 0.3333, 0.1667, 0.189], ["N", 0.5, 0.5, 0.189], ["N", 0.6667, 0.8333, 0.189], ["N", 0.5, 0.0, 0.189], ["N", 0.6667, 0.3333, 0.189], ["N", 0.8333, 0.6667, 0.189], ["N", 0.8333, 0.1667, 0.189], ["Ga", 0.0, 0.5, 0.2329], ["Ga", 0.1667, 0.8333, 0.2329], ["Ga", 0.0, 0.0, 0.2329], ["Ga", 0.1667, 0.3333, 0.2329], ["Ga", 0.3333, 0.6667, 0.2329], ["Ga", 0.3333, 0.1667, 0.2329], ["Ga", 0.5, 0.5, 0.2329], ["Ga", 0.6667, 0.8333, 0.2329], ["Ga", 0.5, 0.0, 0.2329], ["Ga", 0.6667, 0.3333, 0.2329], ["Ga", 0.8333, 0.6667, 0.2329], ["Ga", 0.8333, 0.1667, 0.2329], ["N", 0.1667, 0.6667, 0.2472], ["N", 0.3333, 1.0, 0.2472], ["N", 0.1667, 0.1667, 0.2472], ["N", 0.3333, 0.5, 0.2472], ["N", 0.5, 0.8333, 0.2472], ["N", 0.5, 0.3333, 0.2472], ["N", 0.6667, 0.6667, 0.2472], ["N", 0.8333, 1.0, 0.2472], ["N", 0.6667, 0.1667, 0.2472], ["N", 0.8333, 0.5, 0.2472], ["N", 0.0, 0.8333, 0.2472], ["N", 1.0, 0.3333, 0.2472], ["H", 0.3333, 1.0, 0.2701], ["H", 0.1667, 0.1667, 0.2701], ["H", 0.3333, 0.5, 0.2701], ["H", 0.5, 0.8333, 0.2701], ["H", 0.6667, 0.6667, 0.2701], ["H", 0.6667, 0.1667, 0.2701], ["H", 0.8333, 0.5, 0.2701], ["H", 0.0, 0.8333, 0.2701], ["H", 1.0, 0.3333, 0.2701], ["O", 0.0029, 0.5071, 0.6714], ["Zr", 0.0031, 0.1558, 0.8198], ["Zr", 0.2459, 0.9288, 0.8732], ["O", 0.6662, 0.3119, 0.9559], ["Zr", 0.3283, 0.417, 0.8091], ["O", 0.6727, 0.8401, 0.6701], ["O", 0.0805, 0.6161, 0.7913], ["O", 0.2746, 0.948, 0.7748], ["N", 0.1893, 0.1732, 0.794], ["Zr", 0.4785, 0.8386, 0.9302], ["N", 0.5358, 0.8935, 0.7913], ["O", 0.286, 0.3666, 0.9025], ["O", 0.4409, 0.5847, 0.7817], ["O", 0.4839, 0.3565, 0.7989], ["Zr", 0.015, 0.6715, 0.9342], ["Zr", 0.3491, 0.4997, 0.9392], ["O", 0.0755, 0.7924, 0.8964], ["Zr", 0.5116, 0.8114, 0.6947], ["O", 0.9666, 0.2323, 0.9058], ["O", 0.8185, 0.1668, 0.6705], ["N", 0.1589, 0.3378, 0.6692], ["Zr", 0.4507, 0.9565, 0.7568], ["O", 0.3593, 0.1099, 0.8416], ["Zr", 0.1389, 0.2122, 0.7511], ["O", 0.3066, 0.8071, 0.8519], ["O", 0.3279, 0.7584, 0.7304], ["O", 0.6401, 0.8294, 0.9598], ["O", 0.6514, 0.8984, 0.9058], ["O", 0.7955, 0.6785, 0.8031], ["La", 0.1163, 0.1426, 0.9261], ["O", 0.9805, 0.1826, 0.7245], ["Zr", 0.4418, 0.2922, 0.8688], ["O", 0.8414, 0.6928, 0.6721], ["O", 0.3992, 0.9473, 0.9061], ["O", 0.8545, 0.4795, 0.9071], ["O", 0.1575, 0.3217, 0.8405], ["La", 0.7828, 0.5275, 0.7059], ["O", 0.7162, 0.66, 0.9028], ["O", 0.8679, 0.2196, 0.8461], ["O", 0.4184, 0.4436, 0.8511], ["O", 0.8871, 0.5631, 0.842], ["Zr", 0.7902, 0.8303, 0.9334], ["La", 0.8818, 0.9319, 0.7005], ["N", 0.5197, 0.5029, 0.9561], ["Zr", 0.1089, 0.6545, 0.8345], ["O", 0.3134, 0.3743, 0.731], ["Zr", 0.3414, 0.3653, 0.6858], ["Zr", 0.6747, 0.4973, 0.9314], ["O", 0.6263, 0.0007, 0.8486], ["O", 0.5445, 0.1404, 0.7825], ["O", 0.9974, 0.4913, 0.9568], ["O", 0.5098, 0.5147, 0.6682], ["Zr", 0.2452, 0.4839, 0.8714], ["O", 0.1736, 0.3999, 0.7756], ["Zr", 0.9924, 0.3202, 0.6922], ["La", 0.939, 0.3891, 0.7657], ["N", 0.3477, 0.1957, 0.6705], ["Zr", 0.8026, 0.0657, 0.8809], ["O", 0.1966, 0.8412, 0.6719], ["Zr", 0.6974, 0.1158, 0.8094], ["La", 0.8442, 0.7613, 0.8564], ["O", 0.1285, 0.489, 0.7225], ["Zr", 0.1564, 0.666, 0.6976], ["Zr", 0.2497, 0.0268, 0.6947], ["O", 0.7899, 0.3357, 0.8086], ["O", 0.3323, 0.6787, 0.6713], ["O", 0.1632, 0.8063, 0.9595], ["O", 0.6342, 0.3545, 0.8508], ["O", 0.541, 0.3192, 0.9074], ["O", 0.3279, 0.1463, 0.9581], ["O", 0.8112, 0.3138, 0.7189], ["N", 0.8459, 0.6706, 0.9548], ["O", 0.183, 0.3407, 0.9597], ["Zr", 0.7086, 0.4652, 0.8048], ["O", 0.093, 0.8341, 0.8367], ["O", 0.6598, 0.3201, 0.6715], ["Zr", 0.636, 0.1559, 0.6968], ["O", 0.6306, 0.7502, 0.8323], ["O", 0.8319, 0.1636, 0.9616], ["O", 0.9608, 0.9691, 0.9596], ["O", 0.3525, 0.6723, 0.9598], ["Zr", 0.4602, 0.1318, 0.9314], ["Zr", 0.3242, 0.5657, 0.7457], ["N", 0.8677, 0.1356, 0.7865], ["O", 0.5189, 0.9874, 0.669], ["O", 0.9091, 0.9601, 0.9006], ["O", 0.0597, 0.9976, 0.6692], ["O", 0.8479, 0.8057, 0.7429], ["O", 0.5135, 0.6733, 0.7254], ["O", 0.5031, 0.0011, 0.9589], ["O", 0.3077, 0.5922, 0.8318], ["O", 0.6111, 0.9778, 0.7246], ["O", 0.0661, 0.4988, 0.8666], ["La", 0.6726, 0.7775, 0.7769], ["O", 0.439, 0.0814, 0.7192], ["Zr", 0.3578, 0.1337, 0.7978], ["Zr", 0.8608, 0.3036, 0.9328], ["Zr", 0.8289, 0.3767, 0.8643], ["O", 0.1444, 0.0527, 0.7291], ["O", 0.8981, 0.9951, 0.8455], ["O", 0.3667, 0.6401, 0.9033], ["O", 0.2969, 0.1132, 0.8967], ["La", 0.0129, 0.7756, 0.7706], ["Zr", 0.4883, 0.8042, 0.8332], ["O", 0.7889, 0.4961, 0.7631], ["O", 0.0214, 0.6801, 0.7241], ["O", 0.7245, 0.2035, 0.8969]]}, "structure_after_r2scan": {"lattice_angstrom": [[9.567, 5.524, 0.0], [-9.567, 5.524, 0.0], [0.0, 0.0, 44.614]], "sites_fractional": [["Ga", 0.9983, 0.5027, 0.6284], ["Ga", 0.1703, 0.8368, 0.629], ["Ga", 0.0132, 0.0039, 0.6289], ["Ga", 0.1647, 0.3346, 0.6278], ["Ga", 0.3332, 0.6665, 0.6289], ["Ga", 0.3377, 0.1753, 0.6285], ["Ga", 0.5069, 0.5071, 0.6273], ["Ga", 0.6694, 0.835, 0.6285], ["Ga", 0.501, 0.9993, 0.6279], ["Ga", 0.6647, 0.334, 0.6296], ["Ga", 0.8362, 0.674, 0.631], ["Ga", 0.8302, 0.1653, 0.6285], ["N", 0.1673, 0.6684, 0.6149], ["N", 0.3357, 0.0043, 0.615], ["N", 0.1703, 0.1713, 0.6132], ["N", 0.3351, 0.5028, 0.6141], ["N", 0.501, 0.8325, 0.6142], ["N", 0.5041, 0.3384, 0.6136], ["N", 0.6722, 0.6724, 0.6139], ["N", 0.8402, 0.0022, 0.6158], ["N", 0.6662, 0.1679, 0.6142], ["N", 0.8318, 0.5032, 0.6158], ["N", 0.0043, 0.8338, 0.6144], ["N", 0.9962, 0.3348, 0.6144], ["Ga", 0.1668, 0.6671, 0.5708], ["Ga", 0.3335, 0.0007, 0.5709], ["Ga", 0.1671, 0.1671, 0.5703], ["Ga", 0.3336, 0.5005, 0.5706], ["Ga", 0.5001, 0.8329, 0.5706], ["Ga", 0.5006, 0.3338, 0.5705], ["Ga", 0.668, 0.6675, 0.5706], ["Ga", 0.8348, 0.0003, 0.5713], ["Ga", 0.6666, 0.1673, 0.5707], ["Ga", 0.8326, 0.5007, 0.5715], ["Ga", 0.0002, 0.8328, 0.5709], ["Ga", 0.9994, 0.3335, 0.5707], ["N", 0.0, 0.5, 0.5563], ["N", 0.1667, 0.8333, 0.5563], ["N", 0.0, 0.0, 0.5563], ["N", 0.1667, 0.3333, 0.5563], ["N", 0.3333, 0.6667, 0.5563], ["N", 0.3333, 0.1667, 0.5563], ["N", 0.5, 0.5, 0.5563], ["N", 0.6667, 0.8333, 0.5563], ["N", 0.5, 0.0, 0.5563], ["N", 0.6667, 0.3333, 0.5563], ["N", 0.8333, 0.6667, 0.5563], ["N", 0.8333, 0.1667, 0.5563], ["Ga", 0.0, 0.5, 0.5125], ["Ga", 0.1667, 0.8333, 0.5125], ["Ga", 0.0, 0.0, 0.5125], ["Ga", 0.1667, 0.3333, 0.5125], ["Ga", 0.3333, 0.6667, 0.5125], ["Ga", 0.3333, 0.1667, 0.5125], ["Ga", 0.5, 0.5, 0.5125], ["Ga", 0.6667, 0.8333, 0.5125], ["Ga", 0.5, 0.0, 0.5125], ["Ga", 0.6667, 0.3333, 0.5125], ["Ga", 0.8333, 0.6667, 0.5125], ["Ga", 0.8333, 0.1667, 0.5125], ["N", 0.1667, 0.6667, 0.4981], ["N", 0.3333, 1.0, 0.4981], ["N", 0.1667, 0.1667, 0.4981], ["N", 0.3333, 0.5, 0.4981], ["N", 0.5, 0.8333, 0.4981], ["N", 0.5, 0.3333, 0.4981], ["N", 0.6667, 0.6667, 0.4981], ["N", 0.8333, 1.0, 0.4981], ["N", 0.6667, 0.1667, 0.4981], ["N", 0.8333, 0.5, 0.4981], ["N", 0.0, 0.8333, 0.4981], ["N", 1.0, 0.3333, 0.4981], ["Ga", 0.1667, 0.6667, 0.4542], ["Ga", 0.3333, 1.0, 0.4542], ["Ga", 0.1667, 0.1667, 0.4542], ["Ga", 0.3333, 0.5, 0.4542], ["Ga", 0.5, 0.8333, 0.4542], ["Ga", 0.5, 0.3333, 0.4542], ["Ga", 0.6667, 0.6667, 0.4542], ["Ga", 0.8333, 1.0, 0.4542], ["Ga", 0.6667, 0.1667, 0.4542], ["Ga", 0.8333, 0.5, 0.4542], ["Ga", 0.0, 0.8333, 0.4542], ["Ga", 1.0, 0.3333, 0.4542], ["N", 0.0, 0.5, 0.4399], ["N", 0.1667, 0.8333, 0.4399], ["N", 0.0, 0.0, 0.4399], ["N", 0.1667, 0.3333, 0.4399], ["N", 0.3333, 0.6667, 0.4399], ["N", 0.3333, 0.1667, 0.4399], ["N", 0.5, 0.5, 0.4399], ["N", 0.6667, 0.8333, 0.4399], ["N", 0.5, 0.0, 0.4399], ["N", 0.6667, 0.3333, 0.4399], ["N", 0.8333, 0.6667, 0.4399], ["N", 0.8333, 0.1667, 0.4399], ["Ga", 0.0, 0.5, 0.396], ["Ga", 0.1667, 0.8333, 0.396], ["Ga", 0.0, 0.0, 0.396], ["Ga", 0.1667, 0.3333, 0.396], ["Ga", 0.3333, 0.6667, 0.396], ["Ga", 0.3333, 0.1667, 0.396], ["Ga", 0.5, 0.5, 0.396], ["Ga", 0.6667, 0.8333, 0.396], ["Ga", 0.5, 0.0, 0.396], ["Ga", 0.6667, 0.3333, 0.396], ["Ga", 0.8333, 0.6667, 0.396], ["Ga", 0.8333, 0.1667, 0.396], ["N", 0.1667, 0.6667, 0.3817], ["N", 0.3333, 1.0, 0.3817], ["N", 0.1667, 0.1667, 0.3817], ["N", 0.3333, 0.5, 0.3817], ["N", 0.5, 0.8333, 0.3817], ["N", 0.5, 0.3333, 0.3817], ["N", 0.6667, 0.6667, 0.3817], ["N", 0.8333, 1.0, 0.3817], ["N", 0.6667, 0.1667, 0.3817], ["N", 0.8333, 0.5, 0.3817], ["N", 0.0, 0.8333, 0.3817], ["N", 1.0, 0.3333, 0.3817], ["H", 0.3333, 1.0, 0.3588], ["H", 0.1667, 0.1667, 0.3588], ["H", 0.3333, 0.5, 0.3588], ["H", 0.5, 0.8333, 0.3588], ["H", 0.6667, 0.6667, 0.3588], ["H", 0.6667, 0.1667, 0.3588], ["H", 0.8333, 0.5, 0.3588], ["H", 0.0, 0.8333, 0.3588], ["H", 1.0, 0.3333, 0.3588], ["Ga", 0.9995, 0.4971, 0.9994], ["Ga", 0.166, 0.8305, 1.0], ["Ga", 0.9916, 0.992, 0.0004], ["Ga", 0.1651, 0.3318, 0.0014], ["Ga", 0.3328, 0.667, 0.0016], ["Ga", 0.3297, 0.163, 1.0], ["Ga", 0.5033, 0.4995, 0.9987], ["Ga", 0.6603, 0.8311, 0.0012], ["Ga", 0.4993, 0.9998, 0.0006], ["Ga", 0.6647, 0.3283, 0.9987], ["Ga", 0.8346, 0.6671, 0.9981], ["Ga", 0.8304, 0.1621, 0.0021], ["N", 0.1643, 0.6624, 0.0146], ["N", 0.3315, 0.9977, 0.0144], ["N", 0.1618, 0.1617, 0.0137], ["N", 0.3352, 0.4993, 0.0144], ["N", 0.4969, 0.8339, 0.0155], ["N", 0.4987, 0.3301, 0.0136], ["N", 0.6679, 0.6666, 0.0141], ["N", 0.8286, 0.9955, 0.0155], ["N", 0.6642, 0.1653, 0.015], ["N", 0.8312, 0.4972, 0.0131], ["N", 0.9996, 0.8305, 0.0145], ["N", 0.9991, 0.3322, 0.0148], ["Ga", 0.166, 0.666, 0.0582], ["Ga", 0.333, 0.9995, 0.058], ["Ga", 0.166, 0.1656, 0.0579], ["Ga", 0.3344, 0.5001, 0.0581], ["Ga", 0.4999, 0.8339, 0.0587], ["Ga", 0.5002, 0.3332, 0.0576], ["Ga", 0.6673, 0.6665, 0.0577], ["Ga", 0.8328, 0.9993, 0.0586], ["Ga", 0.666, 0.1669, 0.0584], ["Ga", 0.8329, 0.4998, 0.0573], ["Ga", 0.9996, 0.8325, 0.0579], ["Ga", 0.0001, 0.3339, 0.0583], ["N", 0.0, 0.5, 0.0726], ["N", 0.1667, 0.8333, 0.0726], ["N", 0.0, 0.0, 0.0726], ["N", 0.1667, 0.3333, 0.0726], ["N", 0.3333, 0.6667, 0.0726], ["N", 0.3333, 0.1667, 0.0726], ["N", 0.5, 0.5, 0.0726], ["N", 0.6667, 0.8333, 0.0726], ["N", 0.5, 0.0, 0.0726], ["N", 0.6667, 0.3333, 0.0726], ["N", 0.8333, 0.6667, 0.0726], ["N", 0.8333, 0.1667, 0.0726], ["Ga", 0.0, 0.5, 0.1164], ["Ga", 0.1667, 0.8333, 0.1164], ["Ga", 0.0, 0.0, 0.1164], ["Ga", 0.1667, 0.3333, 0.1164], ["Ga", 0.3333, 0.6667, 0.1164], ["Ga", 0.3333, 0.1667, 0.1164], ["Ga", 0.5, 0.5, 0.1164], ["Ga", 0.6667, 0.8333, 0.1164], ["Ga", 0.5, 0.0, 0.1164], ["Ga", 0.6667, 0.3333, 0.1164], ["Ga", 0.8333, 0.6667, 0.1164], ["Ga", 0.8333, 0.1667, 0.1164], ["N", 0.1667, 0.6667, 0.1308], ["N", 0.3333, 1.0, 0.1308], ["N", 0.1667, 0.1667, 0.1308], ["N", 0.3333, 0.5, 0.1308], ["N", 0.5, 0.8333, 0.1308], ["N", 0.5, 0.3333, 0.1308], ["N", 0.6667, 0.6667, 0.1308], ["N", 0.8333, 1.0, 0.1308], ["N", 0.6667, 0.1667, 0.1308], ["N", 0.8333, 0.5, 0.1308], ["N", 0.0, 0.8333, 0.1308], ["N", 1.0, 0.3333, 0.1308], ["Ga", 0.1667, 0.6667, 0.1746], ["Ga", 0.3333, 1.0, 0.1746], ["Ga", 0.1667, 0.1667, 0.1746], ["Ga", 0.3333, 0.5, 0.1746], ["Ga", 0.5, 0.8333, 0.1746], ["Ga", 0.5, 0.3333, 0.1746], ["Ga", 0.6667, 0.6667, 0.1746], ["Ga", 0.8333, 1.0, 0.1746], ["Ga", 0.6667, 0.1667, 0.1746], ["Ga", 0.8333, 0.5, 0.1746], ["Ga", 0.0, 0.8333, 0.1746], ["Ga", 1.0, 0.3333, 0.1746], ["N", 0.0, 0.5, 0.189], ["N", 0.1667, 0.8333, 0.189], ["N", 0.0, 0.0, 0.189], ["N", 0.1667, 0.3333, 0.189], ["N", 0.3333, 0.6667, 0.189], ["N", 0.3333, 0.1667, 0.189], ["N", 0.5, 0.5, 0.189], ["N", 0.6667, 0.8333, 0.189], ["N", 0.5, 0.0, 0.189], ["N", 0.6667, 0.3333, 0.189], ["N", 0.8333, 0.6667, 0.189], ["N", 0.8333, 0.1667, 0.189], ["Ga", 0.0, 0.5, 0.2329], ["Ga", 0.1667, 0.8333, 0.2329], ["Ga", 0.0, 0.0, 0.2329], ["Ga", 0.1667, 0.3333, 0.2329], ["Ga", 0.3333, 0.6667, 0.2329], ["Ga", 0.3333, 0.1667, 0.2329], ["Ga", 0.5, 0.5, 0.2329], ["Ga", 0.6667, 0.8333, 0.2329], ["Ga", 0.5, 0.0, 0.2329], ["Ga", 0.6667, 0.3333, 0.2329], ["Ga", 0.8333, 0.6667, 0.2329], ["Ga", 0.8333, 0.1667, 0.2329], ["N", 0.1667, 0.6667, 0.2472], ["N", 0.3333, 1.0, 0.2472], ["N", 0.1667, 0.1667, 0.2472], ["N", 0.3333, 0.5, 0.2472], ["N", 0.5, 0.8333, 0.2472], ["N", 0.5, 0.3333, 0.2472], ["N", 0.6667, 0.6667, 0.2472], ["N", 0.8333, 1.0, 0.2472], ["N", 0.6667, 0.1667, 0.2472], ["N", 0.8333, 0.5, 0.2472], ["N", 0.0, 0.8333, 0.2472], ["N", 1.0, 0.3333, 0.2472], ["H", 0.3333, 1.0, 0.2701], ["H", 0.1667, 0.1667, 0.2701], ["H", 0.3333, 0.5, 0.2701], ["H", 0.5, 0.8333, 0.2701], ["H", 0.6667, 0.6667, 0.2701], ["H", 0.6667, 0.1667, 0.2701], ["H", 0.8333, 0.5, 0.2701], ["H", 0.0, 0.8333, 0.2701], ["H", 1.0, 0.3333, 0.2701], ["O", 0.0002, 0.5087, 0.6711], ["Zr", 0.9919, 0.1586, 0.8198], ["Zr", 0.2354, 0.9305, 0.8733], ["O", 0.6601, 0.3143, 0.956], ["Zr", 0.32, 0.4219, 0.8095], ["O", 0.6665, 0.84, 0.6703], ["O", 0.0672, 0.6175, 0.7916], ["O", 0.2654, 0.9503, 0.7743], ["N", 0.1769, 0.1727, 0.7942], ["Zr", 0.469, 0.8388, 0.9299], ["N", 0.5254, 0.8971, 0.7919], ["O", 0.2764, 0.3685, 0.9024], ["O", 0.4331, 0.5892, 0.782], ["O", 0.4735, 0.3585, 0.7991], ["Zr", 0.0073, 0.6713, 0.934], ["Zr", 0.3418, 0.5005, 0.9391], ["O", 0.0652, 0.7929, 0.8964], ["Zr", 0.5052, 0.8123, 0.6949], ["O", 0.9589, 0.2366, 0.9056], ["O", 0.8179, 0.1666, 0.6706], ["N", 0.1577, 0.3406, 0.6697], ["Zr", 0.4421, 0.9599, 0.757], ["O", 0.3479, 0.1104, 0.8416], ["Zr", 0.1329, 0.2144, 0.7512], ["O", 0.295, 0.8088, 0.8517], ["O", 0.3217, 0.7613, 0.73], ["O", 0.6358, 0.8307, 0.9599], ["O", 0.6429, 0.9003, 0.9059], ["O", 0.7866, 0.6825, 0.8027], ["La", 0.1083, 0.1446, 0.9258], ["O", 0.9738, 0.1863, 0.7249], ["Zr", 0.4319, 0.2928, 0.8686], ["O", 0.8375, 0.6928, 0.6718], ["O", 0.3892, 0.9479, 0.9061], ["O", 0.8454, 0.48, 0.9074], ["O", 0.1465, 0.3259, 0.8401], ["La", 0.7745, 0.5288, 0.7059], ["O", 0.7082, 0.6613, 0.9031], ["O", 0.8558, 0.2223, 0.8463], ["O", 0.4072, 0.4447, 0.8514], ["O", 0.8742, 0.5646, 0.8418], ["Zr", 0.784, 0.832, 0.9334], ["La", 0.8766, 0.9392, 0.7006], ["N", 0.5117, 0.5024, 0.956], ["Zr", 0.0965, 0.6575, 0.8347], ["O", 0.3094, 0.3755, 0.7317], ["Zr", 0.3401, 0.3695, 0.6868], ["Zr", 0.6667, 0.4983, 0.9312], ["O", 0.616, 0.0019, 0.849], ["O", 0.5341, 0.1425, 0.7824], ["O", 0.9907, 0.4917, 0.9569], ["O", 0.5095, 0.5145, 0.6685], ["Zr", 0.2328, 0.4848, 0.8715], ["O", 0.1654, 0.4021, 0.7753], ["Zr", 0.9888, 0.323, 0.6923], ["La", 0.9295, 0.3905, 0.7657], ["N", 0.3419, 0.1986, 0.6707], ["Zr", 0.7927, 0.0682, 0.8811], ["O", 0.1934, 0.844, 0.6716], ["Zr", 0.6861, 0.1185, 0.8098], ["La", 0.8336, 0.7638, 0.8562], ["O", 0.1221, 0.4914, 0.7223], ["Zr", 0.1508, 0.6688, 0.6977], ["Zr", 0.2421, 0.0278, 0.6946], ["O", 0.7805, 0.3392, 0.808], ["O", 0.3277, 0.6812, 0.671], ["O", 0.1559, 0.8042, 0.9595], ["O", 0.6237, 0.3546, 0.8507], ["O", 0.5321, 0.321, 0.9073], ["O", 0.3221, 0.1465, 0.9583], ["O", 0.8067, 0.3171, 0.7184], ["N", 0.8385, 0.6705, 0.9548], ["O", 0.1782, 0.3421, 0.96], ["Zr", 0.6995, 0.4684, 0.8042], ["O", 0.0817, 0.8368, 0.8366], ["O", 0.6556, 0.3194, 0.6712], ["Zr", 0.6308, 0.156, 0.6971], ["O", 0.6205, 0.7527, 0.8327], ["O", 0.8275, 0.1668, 0.9617], ["O", 0.9555, 0.9699, 0.9597], ["O", 0.3476, 0.6729, 0.96], ["Zr", 0.4526, 0.1327, 0.931], ["Zr", 0.3167, 0.5676, 0.7461], ["N", 0.8536, 0.135, 0.787], ["O", 0.5156, 0.9894, 0.669], ["O", 0.9008, 0.9638, 0.9007], ["O", 0.0544, 0.9986, 0.6692], ["O", 0.841, 0.815, 0.743], ["O", 0.5026, 0.6694, 0.7245], ["O", 0.496, 0.002, 0.9586], ["O", 0.2982, 0.5941, 0.8321], ["O", 0.6053, 0.9783, 0.7247], ["O", 0.0546, 0.502, 0.8665], ["La", 0.6658, 0.7856, 0.7773], ["O", 0.4352, 0.0847, 0.7188], ["Zr", 0.3471, 0.1355, 0.7978], ["Zr", 0.8519, 0.3049, 0.933], ["Zr", 0.8188, 0.3795, 0.8645], ["O", 0.1392, 0.056, 0.7288], ["O", 0.8878, 0.9976, 0.8453], ["O", 0.356, 0.6424, 0.9032], ["O", 0.2882, 0.115, 0.8969], ["La", 0.0047, 0.7802, 0.7704], ["Zr", 0.4774, 0.8059, 0.8337], ["O", 0.7757, 0.4974, 0.7622], ["O", 0.0148, 0.6833, 0.7236], ["O", 0.714, 0.2039, 0.8974]]}, "definitions": "The barrier for holes is the channel's valence edge less the insulator's, and that for electrons is the insulator's conduction edge less the channel's. By our own rule, the glass's valence edge passes over one filled level for every 20 anions, which in oxides usually puts it 0.2 to 0.7 eV under the highest, and with nitrogen can put it further. Its conduction edge passes over up to as many empty levels that are spread over fewer than ten atoms.", "run_times": ["r²SCAN and HSE06 on the channel's crystal (4 atoms): 11 s on 16 vCPUs (Intel Xeon).", "melt, quench and vibrations of the glass with PET-MAD, 6 runs (98 atoms): 2,996 to 3,980 s each on 4 vCPUs (AMD EPYC).", "r²SCAN relaxation of the glass in the DFT code, 6 runs (98 atoms): 224 to 874 s each on 16 vCPUs (Intel Xeon).", "levels of the glass in the DFT code, once with HSE06 and twice with dielectric-dependent PBE0, 6 runs (98 atoms): 295 to 595 s each on 16 vCPUs (Intel Xeon).", "melt and quench of the insulator on the channel with PET-MAD, 10 runs (275 atoms): 1,145 to 1,849 s each on 16 vCPUs (AMD EPYC).", "r²SCAN relaxation of the stack in the DFT code, 10 runs (365 atoms): 373 to 1,210 s each on 16 vCPUs (Intel Xeon)."]}